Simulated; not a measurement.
{"fragment": "O", "formula": "O", "covered_by": "F*, 12 in the cell, or 11.6 a nm²", "face": "Ir(111)", "about": "Part of a network of reactions for the thermal atomic layer deposition of Ir on itself. The slab was cut from the crystal at rev-vdW-DF2's lattice (a = 3.859 Å), and is 11.1 Å thick, with its lowest 67% of atoms held. In rev-vdW-DF2's tests of this slab with Cl, CO and an adatom, a finer k-mesh than the energies' moved an energy of adsorption by up to 0.02 eV (1.0%), a wider cell (where the site was the same) by 0.05 eV (2.3%), and more held layers by 0.06 eV (2.9%), where the percentages are of those energies' mean size.", "method": "Plane-wave PAW DFT in our DFT code. rev-vdW-DF2 made the structures and vibrations, from starts that learned potentials proposed, and r²SCAN+rVV10, optB88-vdW and RPBE are single points on those structures. optB88-vdW is close kin to rev-vdW-DF2, so their agreement shows little. RPBE has no dispersion, so it binds large fragments too weakly, to the slab and to each other. A star marks what is adsorbed. Energies are electronic, with no zero-point energy unless they say so. PET-MAD ran with D3 dispersion. The slab is Ir96, with its lowest 64 atoms held, in a cell of 1.03 nm² by 27.5 Å, with a dipole correction. Its k-mesh is 2×2 shifted for structures and 3×3 shifted for energies, which are extrapolated from a Gaussian smearing of 0.2 eV. Each energy had a search for lower electronic states. rev-vdW-DF2's also tested for a magnet, and the other methods have spin only where it found one. In a bond or a structure the slab's atoms are marked (s) and the layer's (l), and z is from the slab's highest atom under the layer alone. Atoms count as bonded within 1.22 times the sum of their covalent radii plus 0.1 Å, and hollows of different stacking aren't told apart. Wavenumbers are with the slab held still, so by the reduced mass the stretch of a bond to one of its atoms is too low, by up to about half where that atom is much the lighter. The layer is held still too, so the stretch of a heavy atom's bond to one of its light atoms can be several times too low. The layer's copies are spectators, and whatever the equation names is added to them. Every structure has that same count, which stay whole on the slab but are arranged anew, and its energy is taken against the layer alone, as its own search arranged it, which needn't be the lowest way. What is added can squeeze the spectators into the rest of a small cell, which can cost more than on a wide face at this coverage. Only a metal atom that is added, bare or in a complex, may bond to spectators, and not if one of its ligands is their like. Any other bond to one counts as another species, and so as another step. Whether such a layer would form, or last at a process's temperature, isn't tested here.", "the_layer_alone_in_rev-vdW-DF2": {"copies_by_their_bonds": {"F to 1 Ir": 12}}, "known_errors": ["Against 9 binding energies of H, O and small molecules on Ru, Rh and Ir, derived from measurements, the mean absolute error was 0.33 eV (29% of the mean size) in rev-vdW-DF2, 0.49 (43%) in r²SCAN+rVV10, 0.33 (29%) in optB88-vdW and 0.29 (25%) in RPBE. In rev-vdW-DF2, all of them were too strong. RPBE's error is mostly that of NH₃ and two alkanes, which it binds too weakly or not at all. In rev-vdW-DF2, 7 differences between them of over 0.2 eV (0.61 on average) were 25% off, and 100% had the right sign. So rev-vdW-DF2 missed our pass mark (0.2 eV and 25%, with differences under 50% off and 85% right in sign). Trends between faces are barely tested. No measured case had a halogen, a precursor or a large ligand, or was on Mo or a compound.", "That check is of clean faces. Among spectators only two values were checked, water's binding among O on Ru and CO's barrier to burning among O on Rh (with 0.44 of a layer, against the measured 0.5), and the mean absolute error was 0.18 eV (20% of the mean size) in rev-vdW-DF2, 0.33 (37%) in r²SCAN+rVV10, 0.18 (21%) in optB88-vdW and 0.27 (30%) in RPBE. These are too few for a pass.", "A lower arrangement may exist. A fragment that is no step's reactant has seldom had such a start.", "Of 161 random states and tops on covered faces, a search twice as long from another seed found one lower by over 0.1 eV for 29 (18%), by 1.12 eV at most, and only a higher one for 25. It found one for 1 of the 2 that had none.", "In 14 random cases with no spin in the narrower cells, VASP's r²SCAN+rVV10 gave the saddles' heights over their two ends within 0.008 eV of this program's on average (1.0% of their mean size), and 0.04 eV at worst."], "search": "The learned potential PET-MAD relaxed 72 starts, and then 32 changes to the lowest. Some were set aside, as a spectator rose out of contact with the slab (3 starts). Another learned potential relaxed the lowest again. DFT relaxed 3 of the proposed structures.", "reaction": "H2O(g) → O* + H2(g)", "its_energy_eV": {"covered": {"rev-vdW-DF2": 0.59, "r²SCAN+rVV10": 0.62, "optB88-vdW": 0.55, "RPBE": 1.03, "range": "0.48 eV, 69% of their mean size (0.07 eV without RPBE)", "signs": "agree"}, "clean": {"rev-vdW-DF2": 0.44, "r²SCAN+rVV10": 0.42, "optB88-vdW": 0.4, "RPBE": 0.85}}, "rise_from_the_clean_face_eV": {"rev-vdW-DF2": 0.15, "r²SCAN+rVV10": 0.2, "optB88-vdW": 0.15, "RPBE": 0.18, "range": "0.05 eV, 29% of their mean size (0.05 eV without RPBE)", "signs": "agree"}, "in_rev-vdW-DF2": {"bonded": "O to 3 Ir", "bonded_on_the_clean_face": "O to 3 Ir", "bonds_to_the_slab_Å": {"O1–Ir(s)": [2.05, 2.05, 2.05]}, "bader_charge_e": -0.69, "work_function_eV": {"the_layer_alone": 8.29, "with_it": 8.37}, "wavenumbers_cm-1": "333 335 528", "to_the_nearest_spectators_Å": ["O1–F(l) 3.11", "O1–F(l) 3.11", "O1–F(l) 4.12"], "structure_Å": "O1 0.00 0.00 1.32; Ir(s) 1.35 0.75 -0.02; Ir(s) 0.02 -1.55 -0.02; Ir(s) -1.34 0.77 -0.03; F(l) 0.00 3.06 1.89; F(l) -2.65 -1.53 1.89; F(l) 4.01 0.73 1.90"}, "run_times": ["a search for a fragment's layers with the learned potential PET-MAD (118 atoms): 2,085 s on 16 vCPUs (AMD EPYC).", "anneals by molecular dynamics, and relaxations with a learned potential, and not DFT (108 atoms): 127 s on one shared H100.", "relaxations with a learned potential, and not DFT, 2 runs (108 to 109 atoms): 1 s each on one shared H100.", "rev-vdW-DF2 relaxation of a slab in our DFT code, 7 runs (108 to 109 atoms): 71 to 328 s each on 16 vCPUs (AMD EPYC, Intel Xeon).", "rev-vdW-DF2 single point on a slab in our DFT code, with a search for lower electronic states, 3 runs (108 to 109 atoms): 63 to 463 s each on 16 vCPUs (AMD EPYC).", "a search for a fragment's poses with the learned potential PET-MAD (97 atoms): 48 s on 16 vCPUs (AMD EPYC).", "a search for a fragment's poses among spectators with the learned potential PET-MAD (109 atoms): 205 s on 16 vCPUs (AMD EPYC).", "r²SCAN+rVV10 single point on a slab in our DFT code, with a search for lower electronic states, 2 runs (108 to 109 atoms): 212 to 305 s each on 16 vCPUs (AMD EPYC).", "optB88-vdW single point on a slab in our DFT code, with a search for lower electronic states, 2 runs (108 to 109 atoms): 67 to 296 s each on 16 vCPUs (AMD EPYC, Intel Xeon).", "RPBE single point on a slab in our DFT code, with a search for lower electronic states, 2 runs (108 to 109 atoms): 49 to 52 s each on 16 vCPUs (AMD EPYC).", "rev-vdW-DF2 force constants of an adsorbate by finite differences in our DFT code (109 atoms): 218 s on 16 vCPUs (Intel Xeon)."]}